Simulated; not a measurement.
{"material": "amorphous SiO₂/largely crystalline HfO₂ with an oxide layer of 50% Ba and 50% Ga", "family": "dipole layers between amorphous silica and largely crystalline hafnia", "design": {"dopant": "Ga", "codopant": "Ba", "share": 50}, "added_cations_1e14_per_cm2": {"Ba": 3.63, "Ga": 3.63}, "method": "Learned potentials made this structure. NEP89 quenched the two films, and PET-MAD relaxed them, and then, with every mass set to 25 u, melted the middle of the stack at 5000 K, held it at 3200 K for 4.5 ps, cooled it to 1400 K in 9 ps and then to 100 K, and relaxed it. r²SCAN in our DFT code at 500 eV (PAW, Γ point, dipole correction) then relaxed it for up to 12 steps, towards 0.12 eV/Å. Atoms tagged 0 stayed where the potentials put them, and those tagged 2 moved as one body. The undoped stacks' and crystalline oxides' values were calculated beforehand in our DFT code, with the same PAW files. A threshold shift is the vacuum step of a blank, which is the same stack with a layer of HfO₂, less this stack's.", "check_against_measurements": {"summary": "This method missed its check against measured shifts twice. At first, against the stack with no layer, only three of La, Al, Y, Mg and Sc had the right sign, where four were asked. The blank was brought in after that, and Ti, Ta, Sr and three lanthanides were tried, the last with Y standing in for them in the melt. Differences between layers were then 0.32 V off (root mean square), where 0.25 was allowed and predicting no change gives 0.44. Against the blank, ten of the 11 shifts were too negative, and two of the three measured as positive weren't reproduced. The most negative shift was about twice the largest reported for it, and for the four new elements with negative measured shifts, differences were no better than predicting none. So the check supports a large change's direction, and not its size. Most measured doses are unknown, and two values are inferred from abstracts. The other elements, and the gap, thickness and energy, are unchecked.", "properties": {"threshold shift": {"bar": "missed, with differences between layers 0.32 V off, where 0.25 was allowed and predicting no change gives 0.44, and two of three measured positive shifts not reproduced", "least_change_taken_as_resolved": "0.75 V"}}}, "limits": "There is no silicon channel, gate metal or fixed charge, and the layer was put at the interface by hand. The potentials have no explicit long-range electrostatics. PET-MAD's energies favour large dipoles more than r²SCAN's do, so it probably exaggerates differences between layers. The slab's free faces can set its gap. The melt's height is fixed by an assumed volume for each oxide, which the added thickness mostly repeats.", "zero_of_the_shifts": "The blank only adds HfO₂ to HfO₂, which should shift nothing, yet its vacuum step lies 0.26 ± 0.05 V from that of the stack with no layer, for an unknown cause. So the zero of these shifts is unsure by about that much, and those from the blank were mostly more negative than the measured ones.", "cells": 128, "threshold_shift_V": {"mean": -0.695, "standard_error": 0.082}, "added_thickness_angstrom": {"mean": 2.565, "standard_error": 0.024}, "slab_gap_r2SCAN_plus_HSE06_opening_eV": {"mean": 4.726, "standard_error": 0.052}, "energy_per_cation_from_crystalline_oxide_eV": {"mean": -0.844, "standard_error": 0.031}, "single_cells_shifts_V": [-2.27, -1.49, -2.7, -1.29, -2.6, 0.91, 0.04, -1.13, 0.15, -3.22, 0.23, 0.11, -1.14, -1.88, 0.27, 1.09, -2.18, -1.93, 0.31, -0.79, -1.06, -0.76, -0.51, -1.23, -0.72, 0.79, -2.04, -0.73, -0.61, -0.96, 1.06, -0.51, -0.63, -0.36, 0.47, -1.45, -0.85, 0.13, -0.41, -1.4, -0.34, 0.24, -0.76, -0.63, -0.54, 0.65, -0.62, -0.36, -0.71, -2.08, -0.63, 1.89, -0.69, 0.84, -0.59, 0.21, 0.59, -1.21, -1.19, -0.86, 0.53, -1.67, -1.14, -0.91, -0.99, -0.94, -0.09, 0.29, -1.21, 0.6, -1.13, 1.01, 0.61, 0.11, -0.1, 0.59, -0.3, -1.27, -2.71, -2.3, -1.39, -1.12, -0.56, 0.13, -0.04, -0.65, -0.63, -0.43, -1.54, -1.17, -0.82, -0.59, -0.65, 0.16, 0.29, -1.56, -0.93, -0.75, -1.58, -2.42, -2.05, -2.42, -0.27, -0.17, -0.11, -0.96, -0.47, -1.71, -0.7, -0.99, -0.94, -0.71, -1.04, -0.67, -0.2, -1.84, -0.32, -2.89, 0.17, 0.81, -1.39, -1.19, -0.11, -0.96, -0.08, -0.41, -0.72, -1.23], "report": "Means over 128 cells, each ± its standard error. Learned potentials melted, quenched and relaxed them, and r²SCAN relaxed their middles further.\nThreshold shift from the blank: −0.69 ± 0.08 V. Single cells scatter by 0.93 V, with quartiles of −1.19, −0.70 and −0.09 V.\nThat is a dipole of −0.25 ± 0.03 D for each added cation, counted positive where the hafnia's side is positive.\nFrom the stack with no layer, the shift would be −0.43 ± 0.08 V. The check against measurements didn't settle which zero is better.\nFormal ionic charges on the same atoms, with no electronic screening, would give −0.99 ± 0.29 V from the blank.\nIn 4 of the cells, HSE06 at fixed atoms moves the shift by −0.07 ± 0.02 V. That isn't included.\nNo measured shift was compared for Ba.\nNo measured shift was compared for Ga.\nBa: effective coordination number 5.5, with Ba–O bonds of 2.72 Å. Of its oxygens, 55% also bind Si and 48% Hf. Its depths have a standard deviation of 1.8 Å.\nGa: effective coordination number 4.0, with Ga–O bonds of 1.86 Å. Of its oxygens, 37% also bind Si and 56% Hf. Its depths have a standard deviation of 1.9 Å.\nAgainst the stack with no layer, Si–O–Si bridges change by −1.2 ± 0.2 a cell, and oxygens on just one Si by +2.7 ± 0.3. Against the blank, whose HfO₂ itself opens about two bridges, they change by +0.8 ± 0.2 and −1.4 ± 0.4.\nThickness added to the stack with no layer: +2.56 ± 0.02 Å. The melt was held 2.59 Å taller, by an assumed 35.7 Å³ for each added cation with its oxygen, so this thickness mostly repeats an input.\nGap of the whole slab: 4.73 ± 0.05 eV, against 5.09 in the blank. It is r²SCAN's mean of 3.75 eV, plus the 0.98 eV that HSE06 adds in 4 of the cells.\nIn r²SCAN the highest filled state lies 94% on O, with 27% in the two unmelted outer layers. In r²SCAN the lowest empty state lies 54% on O, 26% on Hf, 9% on Ga, 6% on Si, with 38% in the two unmelted outer layers. A state's shares are as our DFT code divides it among the atoms, and another division would give other shares.\nEnergy to take in a cation from BaO (space group 225, relaxed in r²SCAN in VASP) and Ga₂O₃ (space group 12, relaxed in r²SCAN in VASP): −0.84 ± 0.03 eV. It includes what the fast quench leaves in the glass.\nr²SCAN's root mean square force on the melted atoms was 0.22 eV/Å before it relaxed them. The largest force left in a cell has a median of 0.10 eV/Å, and is at most 1.74.", "run_times": ["melt and quench of 2 cells with the learned potential PET-MAD, 64 runs (162 atoms): 2,363 to 5,085 s each on 4 vCPUs (AMD EPYC, Intel Xeon).", "r²SCAN relaxation in our DFT code, 128 runs (162 atoms): 105 to 721 s each on 16 vCPUs (AMD EPYC, Intel Xeon).", "HSE06 single point in our DFT code, 4 runs (162 atoms): 420 to 1,134 s each on 16 vCPUs (AMD EPYC, Intel Xeon)."]}